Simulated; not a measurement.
{"material": "amorphous Be₀.₆Si₀.₄O₁.₄ on GaN", "family": "amorphous insulators on GaN and silicon carbide", "design": {"channel": "GaN", "host": "Be", "guest": "Si", "share": 0.4, "nitrogen": 0}, "what": "one cell of amorphous Be₀.₆Si₀.₄O₁.₄", "formula": "Be33O77Si22", "method": "Quenched from the melt with the learned potential PET-MAD, which also gave the vibrations, and relaxed with its cell in r²SCAN (our DFT code). The gap with vibrations is from one snapshot, so its difference from the gap at rest is noisy. A gap is at Γ. It passes over one filled level for every 20 anions, and up to as many empty ones that are spread over fewer than ten atoms. The optical permittivity is from r²SCAN in VASP.", "check_against_measurements": {"summary": "Barriers for holes were compared with 18 photoemission values from three groups, mostly of simple oxides on GaN. A change of insulator within one group's values was 0.63 eV off, against 1.03 eV for predicting no change, but among the metal oxides alone it was hardly better than predicting no change. Barriers for electrons failed the same check (1.6 eV off, no better than no change), and oxynitrides, the interface's own dipole and the other properties are unchecked.", "properties": {"barrier for holes": {"bar": "missed, with an error in a change of 0.63 eV, where 0.5 was allowed and predicting no change gives 1.03", "least_change_taken_as_resolved": "0.65 eV"}}, "failed": {"barrier for electrons": "an error in a change of 1.63 eV, against a bar of 0.50 and 1.60 for predicting no change"}}, "known_limit": "Against 12 measured cases on GaN and SiC, ten of this method's conduction edges were within about 0.8 eV, as often high as low. MgO's was about 3 eV too low, and that of an oxide of Al and Ti 1.5 eV too high. So a change in the barrier for electrons between insulators was no better than predicting none.", "caveats": ["By our own rule, a cell is partly crystallised if its cations' strongest Bragg peak is over half a perfect crystal's. Glassy ones have 0.15 to 0.4 of it, and some lie between.", "The hybrid's gaps of these glasses can miss those of real films by about 2 eV either way. Silica's is 9.9 eV against a measured 8.9 (Afanas'ev and Stesmans, 2000), and MgO's barriers on GaN are 2.3 eV for holes and 0.1 for electrons, against a measured 1.2 and 2.8 (Supardan and colleagues, 2019)."], "quench_ps": 14.7, "partly_crystallised": false, "density_g_cm3": 2.249, "optical_permittivity_zz": 2.328, "gap_ev": {"r2scan": 5.492, "hse06": 6.584, "dielectric_dependent_pbe0": 9.143, "dielectric_dependent_pbe0_with_vibrations": 8.854}, "cations": {"Be": {"anions_around": 3.333, "median_bond_angstrom": 1.571}, "Si": {"anions_around": 4.045, "median_bond_angstrom": 1.636}}, "largest_force_left_ev_angstrom": 0.058, "structure_from_learned_potential": {"lattice_angstrom": [[11.693, 0.0, 0.0], [0.0, 11.693, 0.0], [0.0, 0.0, 11.693]], "sites_fractional": [["Si", 0.3128, 0.3246, 0.0335], ["O", 0.3372, 0.0538, 0.7032], ["Si", 0.755, 0.6944, 0.2441], ["Si", 0.9809, 0.8393, 0.9413], ["O", 0.5357, 0.4794, 0.2306], ["O", 0.7495, 0.4735, 0.9189], ["Be", 0.7864, 0.3402, 0.6542], ["O", 0.1989, 0.4864, 0.3381], ["O", 0.0077, 0.9483, 0.2712], ["O", 0.4134, 0.2746, 0.944], ["Si", 0.4838, 0.4987, 0.1078], ["Si", 0.1633, 0.0135, 0.9415], ["Be", 0.027, 0.6805, 0.7681], ["O", 0.4375, 0.6476, 0.6677], ["O", 0.3936, 0.7745, 0.894], ["O", 0.0617, 0.6288, 0.195], ["Be", 0.3961, 0.069, 0.585], ["Be", 0.3682, 0.701, 0.1512], ["O", 0.7547, 0.3382, 0.5278], ["O", 0.293, 0.6236, 0.2209], ["Si", 0.4475, 0.9082, 0.4242], ["Si", 0.0823, 0.98, 0.3862], ["Be", 0.6346, 0.5348, 0.9165], ["O", 0.3696, 0.0391, 0.2267], ["Si", 0.9928, 0.1552, 0.0777], ["Si", 0.6776, 0.9047, 0.3147], ["Be", 0.0552, 0.5985, 0.6037], ["O", 0.5251, 0.2297, 0.1452], ["O", 0.1088, 0.445, 0.1171], ["O", 0.7186, 0.2653, 0.7353], ["Be", 0.085, 0.3818, 0.0029], ["Be", 0.8691, 0.4931, 0.9636], ["O", 0.0044, 0.8286, 0.0806], ["O", 0.9877, 0.0467, 0.4749], ["Be", 0.524, 0.2423, 0.0156], ["O", 0.3788, 0.208, 0.3366], ["O", 0.6578, 0.3116, 0.327], ["O", 0.74, 0.1051, 0.5038], ["O", 0.8833, 0.7582, 0.2548], ["Be", 0.2, 0.3244, 0.8218], ["O", 0.474, 0.3923, 0.434], ["O", 0.9841, 0.4542, 0.9142], ["O", 0.7098, 0.7149, 0.1176], ["O", 0.0525, 0.7352, 0.642], ["O", 0.7137, 0.0712, 0.8603], ["Si", 0.7159, 0.2408, 0.4435], ["Be", 0.0378, 0.199, 0.8502], ["Si", 0.9535, 0.2751, 0.3146], ["O", 0.0866, 0.0461, 0.0617], ["O", 0.8683, 0.106, 0.0384], ["Si", 0.8466, 0.0569, 0.9058], ["Be", 0.5597, 0.4146, 0.3405], ["Be", 0.8956, 0.8847, 0.2919], ["O", 0.8674, 0.9184, 0.9176], ["Be", 0.6586, 0.8321, 0.0907], ["Be", 0.6117, 0.0732, 0.5244], ["Si", 0.4491, 0.2601, 0.4425], ["O", 0.1562, 0.1143, 0.8434], ["O", 0.5807, 0.8171, 0.7368], ["Si", 0.9923, 0.4323, 0.7754], ["O", 0.4669, 0.8191, 0.5328], ["Si", 0.1269, 0.4284, 0.4417], ["O", 0.3611, 0.4422, 0.0872], ["O", 0.933, 0.1237, 0.8242], ["O", 0.3025, 0.2976, 0.7421], ["Be", 0.291, 0.5874, 0.3491], ["Be", 0.3127, 0.0856, 0.3499], ["O", 0.467, 0.6375, 0.0747], ["O", 0.8992, 0.3932, 0.2715], ["O", 0.8037, 0.9552, 0.3552], ["Be", 0.9928, 0.7326, 0.1752], ["Be", 0.6315, 0.2883, 0.1983], ["O", 0.6585, 0.9264, 0.182], ["Be", 0.0125, 0.5272, 0.1341], ["Be", 0.6836, 0.3795, 0.9964], ["O", 0.9726, 0.7193, 0.8765], ["O", 0.2142, 0.3743, 0.5399], ["O", 0.3362, 0.6367, 0.4589], ["O", 0.3827, 0.8443, 0.3247], ["O", 0.0777, 0.3189, 0.7738], ["O", 0.0542, 0.5271, 0.5014], ["O", 0.8479, 0.1991, 0.3693], ["Si", 0.3706, 0.7084, 0.567], ["O", 0.9975, 0.198, 0.2077], ["Si", 0.8064, 0.4557, 0.1941], ["O", 0.8837, 0.5176, 0.0942], ["Be", 0.535, 0.8834, 0.6365], ["Be", 0.461, 0.0535, 0.7591], ["O", 0.1831, 0.0667, 0.3701], ["Si", 0.1365, 0.8376, 0.5903], ["Si", 0.4979, 0.7206, 0.9618], ["O", 0.212, 0.3622, 0.9438], ["O", 0.0541, 0.5528, 0.7308], ["Be", 0.3821, 0.908, 0.9152], ["O", 0.7566, 0.5588, 0.2723], ["O", 0.2929, 0.2274, 0.1234], ["Be", 0.0827, 0.9265, 0.1527], ["Be", 0.395, 0.179, 0.1977], ["O", 0.569, 0.1914, 0.4726], ["Be", 0.5199, 0.6972, 0.7519], ["Si", 0.652, 0.1943, 0.8247], ["Be", 0.1751, 0.5441, 0.2057], ["O", 0.6812, 0.7662, 0.3391], ["O", 0.1082, 0.8598, 0.4552], ["O", 0.5678, 0.4586, 0.0052], ["O", 0.8825, 0.4137, 0.7025], ["Be", 0.2052, 0.0644, 0.7168], ["O", 0.0327, 0.2505, 0.9871], ["O", 0.3737, 0.0173, 0.4634], ["Be", 0.4113, 0.2515, 0.8144], ["O", 0.4839, 0.9752, 0.8601], ["O", 0.2635, 0.7884, 0.6109], ["O", 0.5609, 0.6325, 0.8681], ["O", 0.0541, 0.3151, 0.3996], ["O", 0.0923, 0.9053, 0.891], ["Si", 0.2542, 0.2658, 0.611], ["O", 0.6385, 0.2585, 0.9493], ["O", 0.2897, 0.9808, 0.9692], ["O", 0.3736, 0.2148, 0.5554], ["Be", 0.0726, 0.0712, 0.5775], ["O", 0.5313, 0.0165, 0.6202], ["O", 0.7247, 0.3627, 0.1283], ["Be", 0.5776, 0.8873, 0.8527], ["O", 0.5168, 0.1792, 0.7801], ["Si", 0.3319, 0.9075, 0.2039], ["O", 0.1598, 0.1642, 0.6197], ["O", 0.5796, 0.9576, 0.4017], ["Be", 0.8503, 0.0694, 0.4329], ["O", 0.5953, 0.8227, 0.9731], ["O", 0.3964, 0.8242, 0.1156], ["O", 0.1216, 0.9654, 0.6487], ["O", 0.1981, 0.889, 0.1953]]}, "structure_after_r2scan": {"lattice_angstrom": [[11.64, -0.219, -0.232], [-0.219, 11.603, 0.072], [-0.232, 0.072, 11.748]], "sites_fractional": [["Si", 0.3133, 0.3207, 0.0328], ["O", 0.3352, 0.0524, 0.7003], ["Si", 0.7566, 0.6895, 0.2444], ["Si", 0.9724, 0.835, 0.9372], ["O", 0.5433, 0.4851, 0.2322], ["O", 0.7451, 0.4762, 0.9168], ["Be", 0.7842, 0.3392, 0.6544], ["O", 0.1969, 0.4878, 0.3379], ["O", 0.0062, 0.9522, 0.2658], ["O", 0.4117, 0.2732, 0.9458], ["Si", 0.4873, 0.5007, 0.1093], ["Si", 0.1601, 0.0149, 0.9412], ["Be", 0.0251, 0.68, 0.7658], ["O", 0.4367, 0.6502, 0.6695], ["O", 0.3837, 0.7725, 0.8998], ["O", 0.0634, 0.6307, 0.1952], ["Be", 0.3995, 0.0709, 0.5862], ["Be", 0.3709, 0.7014, 0.1497], ["O", 0.7666, 0.3384, 0.526], ["O", 0.2974, 0.6222, 0.2202], ["Si", 0.4479, 0.9093, 0.4232], ["Si", 0.0817, 0.9835, 0.3833], ["Be", 0.6321, 0.538, 0.9186], ["O", 0.3691, 0.0385, 0.2313], ["Si", 0.9929, 0.1524, 0.0769], ["Si", 0.6767, 0.8969, 0.3129], ["Be", 0.058, 0.5963, 0.6055], ["O", 0.5252, 0.2255, 0.1447], ["O", 0.1119, 0.4504, 0.1125], ["O", 0.7139, 0.259, 0.7312], ["Be", 0.0866, 0.3831, 0.0012], ["Be", 0.8687, 0.4951, 0.9588], ["O", 0.9967, 0.8257, 0.0765], ["O", 0.9892, 0.0483, 0.469], ["Be", 0.5235, 0.2375, 0.0158], ["O", 0.3854, 0.2117, 0.3372], ["O", 0.6598, 0.3109, 0.3266], ["O", 0.7448, 0.1049, 0.5056], ["O", 0.8851, 0.7582, 0.255], ["Be", 0.1979, 0.3218, 0.8198], ["O", 0.4867, 0.398, 0.4361], ["O", 0.9831, 0.4535, 0.9146], ["O", 0.707, 0.7067, 0.1173], ["O", 0.0513, 0.7337, 0.6399], ["O", 0.7048, 0.0673, 0.8614], ["Si", 0.7222, 0.241, 0.4417], ["Be", 0.0329, 0.1977, 0.8492], ["Si", 0.9559, 0.2716, 0.3114], ["O", 0.0865, 0.0466, 0.0599], ["O", 0.8671, 0.0973, 0.0362], ["Si", 0.8408, 0.0505, 0.9039], ["Be", 0.5686, 0.4175, 0.3406], ["Be", 0.894, 0.8862, 0.2902], ["O", 0.8574, 0.9108, 0.9115], ["Be", 0.6605, 0.8262, 0.0903], ["Be", 0.6208, 0.0912, 0.55], ["Si", 0.4557, 0.2649, 0.446], ["O", 0.1544, 0.1171, 0.8422], ["O", 0.5821, 0.8246, 0.7436], ["Si", 0.9911, 0.4329, 0.7773], ["O", 0.4682, 0.8238, 0.5366], ["Si", 0.1292, 0.4292, 0.4427], ["O", 0.3642, 0.4379, 0.09], ["O", 0.9262, 0.1194, 0.8229], ["O", 0.3016, 0.2989, 0.743], ["Be", 0.293, 0.5891, 0.3484], ["Be", 0.3169, 0.0869, 0.3511], ["O", 0.4662, 0.6391, 0.0736], ["O", 0.9091, 0.3918, 0.2647], ["O", 0.8047, 0.9508, 0.3573], ["Be", 0.9921, 0.7324, 0.1763], ["Be", 0.6333, 0.2862, 0.1987], ["O", 0.6636, 0.9199, 0.1794], ["Be", 0.016, 0.5303, 0.1275], ["Be", 0.6812, 0.382, 0.9969], ["O", 0.9658, 0.7153, 0.8702], ["O", 0.2229, 0.378, 0.5381], ["O", 0.3359, 0.6376, 0.4602], ["O", 0.3695, 0.8425, 0.3312], ["O", 0.0719, 0.3186, 0.7731], ["O", 0.0592, 0.5243, 0.5042], ["O", 0.8464, 0.1976, 0.3646], ["Si", 0.3698, 0.7117, 0.5674], ["O", 0.997, 0.1945, 0.2068], ["Si", 0.8131, 0.456, 0.1912], ["O", 0.8851, 0.5204, 0.0894], ["Be", 0.538, 0.8892, 0.6404], ["Be", 0.4532, 0.0544, 0.7669], ["O", 0.1867, 0.0702, 0.371], ["Si", 0.1356, 0.8377, 0.5874], ["Si", 0.4941, 0.7192, 0.9584], ["O", 0.2118, 0.3608, 0.942], ["O", 0.0578, 0.5531, 0.7333], ["Be", 0.3782, 0.906, 0.9227], ["O", 0.7672, 0.5535, 0.2732], ["O", 0.2912, 0.2217, 0.122], ["Be", 0.0783, 0.9274, 0.1488], ["Be", 0.396, 0.1771, 0.1983], ["O", 0.5751, 0.1976, 0.4819], ["Be", 0.5264, 0.6997, 0.7506], ["Si", 0.648, 0.1937, 0.8263], ["Be", 0.1763, 0.5456, 0.2054], ["O", 0.6825, 0.7567, 0.3366], ["O", 0.1038, 0.8612, 0.4527], ["O", 0.5679, 0.4613, 0.0083], ["O", 0.8754, 0.4199, 0.7075], ["Be", 0.2043, 0.065, 0.7162], ["O", 0.0304, 0.2497, 0.9861], ["O", 0.3812, 0.0201, 0.4637], ["Be", 0.4092, 0.2554, 0.8169], ["O", 0.4792, 0.9754, 0.866], ["O", 0.2634, 0.79, 0.6069], ["O", 0.5566, 0.6336, 0.8683], ["O", 0.0559, 0.3112, 0.4025], ["O", 0.0824, 0.9077, 0.8893], ["Si", 0.2595, 0.2676, 0.6092], ["O", 0.6376, 0.2584, 0.9493], ["O", 0.2861, 0.9796, 0.9693], ["O", 0.3779, 0.2191, 0.5568], ["Be", 0.0727, 0.0712, 0.5746], ["O", 0.5357, 0.0228, 0.6277], ["O", 0.7255, 0.3617, 0.1278], ["Be", 0.5793, 0.8966, 0.858], ["O", 0.51, 0.1819, 0.7831], ["Si", 0.3267, 0.9053, 0.2074], ["O", 0.1603, 0.1664, 0.6182], ["O", 0.5785, 0.9482, 0.3902], ["Be", 0.8491, 0.0663, 0.4313], ["O", 0.5934, 0.8235, 0.9741], ["O", 0.3949, 0.8281, 0.1222], ["O", 0.1202, 0.964, 0.6468], ["O", 0.1921, 0.8862, 0.1914]]}, "run_times": ["r²SCAN and HSE06 on the channel's crystal in our DFT code (4 atoms): 11 s on 16 vCPUs (Intel Xeon).", "melt, quench and vibrations of the glass with PET-MAD, 6 runs (132 atoms): 2,958 to 4,995 s each on 4 vCPUs (AMD EPYC).", "r²SCAN relaxation of the glass in our DFT code, 6 runs (132 atoms): 100 to 735 s each on 16 vCPUs (AMD EPYC, Intel Xeon).", "levels of the glass in our DFT code, once with HSE06 and twice with dielectric-dependent PBE0, 6 runs (132 atoms): 166 to 368 s each on 16 vCPUs (AMD EPYC, Intel Xeon).", "melt and quench of the insulator on the channel with PET-MAD, 10 runs (314 atoms): 649 to 1,782 s each on 16 vCPUs (AMD EPYC, Intel Xeon).", "r²SCAN relaxation of the stack in our DFT code, 10 runs (404 atoms): 347 to 1,100 s each on 16 vCPUs (AMD EPYC, Intel Xeon)."]}